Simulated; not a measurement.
{"material": "amorphous SiO₂/largely crystalline HfO₂ with an oxide layer of 50% B and 50% La", "family": "dipole layers between amorphous silica and largely crystalline hafnia", "design": {"dopant": "B", "codopant": "La", "share": 50}, "added_cations_1e14_per_cm2": {"B": 3.63, "La": 3.63}, "method": "Learned potentials made this structure. NEP89 quenched the two films, and PET-MAD relaxed them, and then, with every mass set to 25 u, melted the middle of the stack at 5000 K, held it at 3200 K for 4.5 ps, cooled it to 1400 K in 9 ps and then to 100 K, and relaxed it. r²SCAN at 500 eV (PAW, Γ point, dipole correction) then relaxed it for up to 12 steps, towards 0.12 eV/Å. Atoms tagged 0 stayed where the potentials put them, and those tagged 2 moved as one body. The undoped stacks' and crystalline oxides' values were calculated beforehand in the DFT code, with the same PAW files. A threshold shift is the vacuum step of a blank, which is the same stack with a layer of HfO₂, less this stack's.", "check_against_measurements": "This method missed its check: for six elements, differences between mean shifts were 0.32 V off, where 0.25 was allowed and predicting no change gives 0.44. That supports a large change's direction, and not its size. The other quantities are unchecked.", "limits": "There is no silicon channel, gate metal or fixed charge, and the layer was put at the interface by hand. The potentials have no explicit long-range electrostatics. PET-MAD's energies favour large dipoles more than r²SCAN's do, so it probably exaggerates differences between layers. The slab's free faces can set its gap. The melt's height is fixed by an assumed volume for each oxide, which the added thickness mostly repeats.", "note": "This is one small glass. Its step scatters from glass to glass by 0.6 to 1.2 V, depending on the layer, so only the mean of many is a prediction. A state's shares are as the DFT code divides it among the atoms, and another division would give other shares.", "zero_of_the_shifts": "The blank only adds HfO₂ to HfO₂, which should shift nothing, yet its vacuum step lies 0.26 ± 0.05 V from that of the stack with no layer, for an unknown cause. So the zero of these shifts is unsure by about that much, and those from the blank were mostly more negative than the measured ones.", "threshold_shift_of_all_cells_V": {"mean": -0.439, "standard_error": 0.071, "cells": 127, "mean_from_the_stack_with_no_layer": -0.179}, "r2SCAN": {"vacuum_step_hafnia_less_silica_eV": -0.78, "slab_gap_eV": 4.259, "highest_filled_state_shares": {"O": 0.94, "Si": 0.0, "Hf": 0.01, "La": 0.01, "B": 0.03}, "lowest_empty_state_shares": {"O": 0.3, "Si": 0.01, "Hf": 0.17, "La": 0.48, "B": 0.04}, "threshold_shift_V": -0.637, "largest_force_left_eV_per_angstrom": 0.11, "dopants": {"B": {"effective_coordination_number": 2.95, "oxygen_bond_angstrom": 1.373, "share_of_its_oxygens_on_Si": 0.42, "share_of_its_oxygens_on_Hf": 0.33}, "La": {"effective_coordination_number": 5.26, "oxygen_bond_angstrom": 2.418, "share_of_its_oxygens_on_Si": 0.24, "share_of_its_oxygens_on_Hf": 0.59}}, "Si_O_Si_bridges": 44, "oxygens_on_one_Si": 8, "O_O_bonds": 0}, "structure_from_the_learned_potentials": {"cell_angstrom": [10.5, 10.5, 29.0], "elements": "O O O O O O Si O O O O O Si Si O O Si O O Si O O Si Si O O O Si O Si Si O O O O O Si O O O Si O O Si Si Si O Si Si Si Si Si O O Si Si O O O O O Si O O Si O O O O O O O Hf O Hf Hf O Hf Hf Hf O Hf O O O O O O O Hf Hf O Hf Hf O O O O Hf O O O Hf O O O O Hf O O O O O Hf O O O Hf Hf Hf O Hf O O O Hf Hf O O O O O O O O O O Hf Hf O O O Hf O O La B B O O La B O O B O O O La La O O O O", "tags": "11011101000011110100001111110101011001101010001011111001111110011000000121112121222212212121211121221121211211122111211112222122112212222121112211111111111111111111", "positions_angstrom": [[10.47, 5.473, 12.686], [2.551, 0.226, 12.99], [5.738, 10.232, 6.226], [4.477, 5.898, 13.569], [2.305, 4.631, 13.476], [4.593, 2.265, 9.927], [6.43, 6.566, 7.454], [1.922, 6.846, 11.808], [1.25, 0.537, 7.339], [0.655, 1.933, 5.219], [3.642, 8.702, 6.664], [6.142, 5.999, 8.976], [4.808, 3.594, 10.801], [4.822, 6.313, 9.839], [10.05, 1.319, 9.021], [3.966, 8.54, 12.872], [0.728, 7.141, 7.855], [2.168, 1.667, 9.48], [9.621, 7.134, 5.308], [8.644, 1.46, 8.193], [10.139, 5.967, 7.612], [3.02, 0.403, 5.546], [3.902, 4.337, 13.634], [9.002, 1.005, 12.443], [6.327, 7.72, 13.499], [8.031, 1.882, 11.542], [9.907, 7.752, 11.491], [1.429, 5.936, 13.078], [0.461, 9.756, 5.113], [4.946, 7.236, 12.772], [0.999, 1.764, 8.376], [4.08, 4.895, 10.127], [2.16, 6.698, 7.203], [0.99, 7.366, 9.416], [6.385, 3.855, 10.848], [4.944, 6.432, 6.74], [1.363, 0.512, 5.722], [7.85, 2.606, 9.061], [8.575, 9.959, 12.016], [7.773, 0.113, 7.967], [3.67, 0.997, 9.552], [8.379, 9.39, 5.797], [8.856, 4.274, 11.129], [7.14, 9.61, 6.854], [4.124, 10.233, 6.603], [3.674, 7.267, 7.375], [5.217, 0.327, 13.057], [10.28, 2.947, 6.203], [0.947, 7.819, 10.928], [9.426, 8.754, 12.649], [1.105, 10.37, 12.404], [7.808, 3.16, 10.585], [7.823, 5.952, 12.914], [0.056, 8.493, 7.26], [9.87, 8.713, 5.807], [3.974, 10.151, 12.367], [1.326, 9.396, 11.108], [0.219, 9.408, 13.445], [4.311, 3.467, 12.332], [8.575, 8.044, 13.835], [8.725, 1.081, 14.014], [9.252, 5.818, 6.256], [8.962, 2.128, 6.741], [5.256, 6.976, 11.23], [9.014, 4.821, 12.667], [9.746, 4.379, 5.612], [3.961, 7.389, 8.97], [6.796, 8.162, 7.517], [7.65, 5.815, 6.662], [4.055, 0.388, 8.097], [0.745, 3.134, 7.519], [3.876, 10.394, 10.74], [5.137, 6.764, 22.356], [10.406, 1.93, 18.089], [5.105, 0.8, 18.334], [8.71, 5.893, 18.591], [5.136, 2.88, 23.83], [6.858, 8.629, 19.786], [3.387, 4.176, 23.46], [1.627, 0.508, 18.281], [1.637, 2.88, 23.832], [6.888, 9.427, 23.457], [10.387, 0.397, 22.071], [6.887, 2.926, 21.875], [7.276, 7.6, 17.867], [5.14, 8.132, 23.828], [5.137, 0.072, 23.882], [5.97, 8.828, 16.157], [3.385, 2.925, 21.875], [1.583, 5.864, 18.563], [3.387, 9.426, 23.457], [10.236, 9.93, 18.298], [6.885, 4.176, 23.46], [10.408, 3.181, 19.72], [5.116, 9.646, 20.111], [1.586, 4.342, 20.0], [3.387, 0.398, 22.068], [7.058, 2.166, 18.14], [8.635, 6.762, 22.358], [10.39, 8.176, 21.871], [3.644, 9.853, 18.052], [8.664, 1.868, 20.214], [10.387, 9.424, 23.459], [1.56, 1.788, 20.196], [3.388, 5.648, 22.071], [8.575, 7.084, 20.202], [5.147, 1.826, 20.092], [1.637, 6.762, 22.355], [1.698, 9.628, 19.797], [9.962, 6.497, 15.755], [1.756, 6.374, 16.543], [8.638, 8.131, 23.829], [8.637, 0.073, 23.887], [6.918, 3.34, 19.756], [5.105, 4.295, 19.984], [3.338, 7.242, 18.324], [10.388, 2.924, 21.878], [8.554, 0.634, 18.549], [10.376, 8.552, 19.828], [3.296, 3.194, 19.754], [10.334, 7.293, 18.285], [5.138, 1.513, 22.357], [3.388, 8.175, 21.873], [1.637, 5.322, 23.883], [5.137, 5.322, 23.884], [4.988, 5.761, 18.547], [1.637, 1.512, 22.359], [8.638, 2.881, 23.832], [6.55, 2.664, 15.091], [6.912, 4.94, 18.268], [8.633, 5.322, 23.886], [6.886, 5.648, 22.07], [1.588, 7.084, 20.234], [6.891, 8.177, 21.872], [1.637, 8.13, 23.826], [6.89, 0.4, 22.07], [1.638, 0.071, 23.885], [3.455, 8.589, 19.812], [10.386, 4.176, 23.462], [5.379, 6.669, 16.723], [5.255, 7.073, 20.095], [8.682, 4.394, 20.002], [8.639, 1.513, 22.361], [10.385, 5.648, 22.072], [6.778, 10.138, 18.374], [9.974, 8.979, 16.165], [0.779, 6.474, 15.593], [5.248, 2.561, 15.472], [8.567, 0.399, 16.468], [1.384, 6.928, 14.365], [3.364, 8.316, 16.209], [6.26, 7.709, 16.867], [3.314, 4.687, 18.245], [1.562, 9.855, 16.493], [7.564, 7.154, 13.43], [4.29, 3.478, 14.96], [10.344, 4.711, 18.161], [8.951, 3.77, 13.847], [6.633, 0.13, 14.789], [8.734, 2.758, 15.771], [4.96, 1.442, 16.253], [0.123, 1.129, 12.127], [8.594, 9.635, 20.082], [3.205, 1.869, 18.248]]}, "structure_after_r2SCAN": {"cell_angstrom": [10.5, 10.5, 29.0], "elements": "O O O O O O Si O O O O O Si Si O O Si O O Si O O Si Si O O O Si O Si Si O O O O O Si O O O Si O O Si Si Si O Si Si Si Si Si O O Si Si O O O O O Si O O Si O O O O O O O Hf O Hf Hf O Hf Hf Hf O Hf O O O O O O O Hf Hf O Hf Hf O O O O Hf O O O Hf O O O O Hf O O O O O Hf O O O Hf Hf Hf O Hf O O O Hf Hf O O O O O O O O O O Hf Hf O O O Hf O O La B B O O La B O O B O O O La La O O O O", "tags": "11011101000011110100001111110101011001101010001011111001111110011000000121112121222212212121211121221121211211122111211112222122112212222121112211111111111111111111", "positions_angstrom": [[10.377, 5.447, 12.561], [2.453, 0.246, 12.944], [5.738, 10.232, 6.226], [4.305, 5.946, 13.536], [2.149, 4.652, 13.448], [4.551, 2.238, 9.974], [6.43, 6.566, 7.454], [1.853, 6.89, 11.81], [1.25, 0.537, 7.339], [0.655, 1.933, 5.219], [3.642, 8.702, 6.664], [6.142, 5.999, 8.976], [4.737, 3.592, 10.816], [4.81, 6.303, 9.839], [10.046, 1.327, 9.017], [3.888, 8.583, 12.858], [0.728, 7.141, 7.855], [2.153, 1.673, 9.478], [9.621, 7.134, 5.308], [8.644, 1.46, 8.193], [10.139, 5.967, 7.612], [3.02, 0.403, 5.546], [3.742, 4.399, 13.61], [8.88, 0.993, 12.415], [6.215, 7.673, 13.536], [7.939, 1.895, 11.511], [9.847, 7.74, 11.434], [1.289, 5.954, 13.029], [0.461, 9.756, 5.113], [4.839, 7.261, 12.771], [0.999, 1.764, 8.376], [4.047, 4.892, 10.096], [2.16, 6.698, 7.203], [0.996, 7.376, 9.406], [6.312, 3.85, 10.84], [4.944, 6.432, 6.74], [1.363, 0.512, 5.722], [7.796, 2.59, 9.022], [8.551, 9.973, 11.858], [7.773, 0.113, 7.967], [3.642, 0.983, 9.547], [8.379, 9.39, 5.797], [8.774, 4.291, 11.007], [7.14, 9.61, 6.854], [4.124, 10.233, 6.603], [3.674, 7.267, 7.375], [5.105, 0.425, 12.925], [10.28, 2.947, 6.203], [0.89, 7.852, 10.907], [9.345, 8.77, 12.557], [0.995, 10.406, 12.372], [7.726, 3.154, 10.539], [7.747, 5.982, 12.81], [0.056, 8.493, 7.26], [9.87, 8.713, 5.807], [3.873, 10.169, 12.312], [1.22, 9.443, 11.063], [0.124, 9.411, 13.387], [4.211, 3.514, 12.338], [8.434, 8.11, 13.71], [8.52, 0.984, 13.979], [9.252, 5.818, 6.256], [8.962, 2.128, 6.741], [5.197, 6.981, 11.237], [8.91, 4.833, 12.545], [9.746, 4.379, 5.612], [3.961, 7.389, 8.97], [6.796, 8.162, 7.517], [7.65, 5.815, 6.662], [4.055, 0.388, 8.097], [0.745, 3.134, 7.519], [3.779, 10.331, 10.682], [4.541, 7.058, 22.326], [9.837, 2.179, 18.013], [4.58, 1.017, 18.345], [8.096, 6.103, 18.585], [4.54, 3.174, 23.799], [6.295, 8.852, 19.739], [2.791, 4.47, 23.429], [1.085, 0.73, 18.244], [1.041, 3.174, 23.802], [6.292, 9.721, 23.427], [9.791, 0.691, 22.041], [6.291, 3.22, 21.845], [6.705, 7.764, 17.793], [4.543, 8.426, 23.797], [4.541, 0.366, 23.851], [5.392, 8.942, 16.067], [2.789, 3.219, 21.844], [0.984, 6.109, 18.547], [2.791, 9.72, 23.427], [9.698, 10.172, 18.292], [6.289, 4.47, 23.429], [9.819, 3.427, 19.675], [4.57, 9.926, 20.052], [0.986, 4.598, 19.974], [2.791, 0.692, 22.037], [6.425, 2.333, 18.191], [8.039, 7.056, 22.327], [9.794, 8.47, 21.841], [3.085, 10.067, 18.012], [8.106, 2.115, 20.176], [9.791, 9.718, 23.428], [0.971, 2.049, 20.141], [2.792, 5.942, 22.04], [7.977, 7.339, 20.165], [4.551, 2.085, 20.093], [1.04, 7.056, 22.325], [1.146, 9.876, 19.771], [9.574, 6.655, 15.558], [1.248, 6.691, 16.556], [8.041, 8.425, 23.798], [8.04, 0.367, 23.856], [6.31, 3.583, 19.743], [4.486, 4.549, 19.99], [2.771, 7.463, 18.34], [9.792, 3.218, 21.847], [7.98, 0.846, 18.538], [9.81, 8.789, 19.792], [2.7, 3.427, 19.714], [9.719, 7.53, 18.224], [4.542, 1.807, 22.326], [2.792, 8.469, 21.842], [1.041, 5.616, 23.852], [4.54, 5.616, 23.854], [4.372, 5.984, 18.553], [1.041, 1.806, 22.329], [8.042, 3.175, 23.802], [6.293, 2.7, 15.125], [6.296, 5.154, 18.292], [8.037, 5.616, 23.855], [6.29, 5.942, 22.039], [0.964, 7.343, 20.195], [6.294, 8.47, 21.842], [1.04, 8.424, 23.796], [6.293, 0.694, 22.039], [1.042, 0.365, 23.854], [2.907, 8.852, 19.779], [9.79, 4.47, 23.431], [4.776, 6.819, 16.701], [4.68, 7.343, 20.072], [8.096, 4.637, 19.99], [8.043, 1.807, 22.33], [9.789, 5.942, 22.041], [6.235, 10.303, 18.285], [9.511, 9.115, 16.162], [0.39, 6.642, 15.487], [4.978, 2.654, 15.485], [8.09, 0.572, 16.46], [1.15, 6.937, 14.308], [2.867, 8.526, 16.182], [5.683, 7.842, 16.81], [2.706, 4.91, 18.214], [1.016, 10.104, 16.445], [7.467, 7.169, 13.357], [4.081, 3.609, 14.978], [9.747, 4.948, 18.12], [8.813, 3.745, 13.691], [6.294, 0.23, 14.817], [8.548, 2.801, 15.666], [4.58, 1.551, 16.227], [0.014, 1.178, 12.162], [8.014, 9.878, 20.048], [2.674, 2.082, 18.21]]}, "run_times": ["melt and quench of 2 cells with the learned potential PET-MAD, 64 runs (164 atoms): 2,577 to 6,967 s each on 4 vCPUs (AMD EPYC, Intel Xeon).", "r²SCAN relaxation, 128 runs (164 atoms): 108 to 1,309 s each on 16 vCPUs (AMD EPYC, Intel Xeon).", "HSE06 single point, 4 runs (164 atoms): 462 to 639 s each on 16 vCPUs (AMD EPYC)."]}